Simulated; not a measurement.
{"material": "amorphous W₆₃Ti₁₉Al₁₈", "family": "amorphous metals", "design": {"base": "W", "second": "Ti", "second_percent": 19, "third": "Al", "third_percent": 18, "fourth": null, "fourth_percent": 0}, "nominal_atomic_percent": {"Al": 18.0, "Ti": 19.0, "W": 63.0}, "method": "One cell of this glass, which learned potentials quenched from the melt and DFT then relaxed. One cell's values scatter about the glass's. So fast a quench leaves more disorder than a real glass has, and the composition may really crystallise or unmix. VASP then calculated the cells in r²SCAN at one k-point, without spin. A cell counts as relaxed if no force is over 0.15 eV/Å. For the moduli, our DFT code relaxed the atoms of this cell further, to a tolerance of 0.01 eV/Å, in r²SCAN at one k-point, at VASP's volume and with spin treated as in VASP. No atom moved by more than 0.04 Å. Our DFT code then relaxed the atoms again under each of six strains, at ±1%. A cell gives no moduli if an atom then moves by over 0.15 Å. One k-point is coarse for a metal, so a finer mesh could move the moduli either way. The moduli are Voigt's averages, an upper bound. Neighbours are counted within the mean of their solid-angle shells, and their means are over the atoms. The mean bond length is over all those pairs. The check against measurements used each kind of bond's median instead, and not this mean. The formation energy is from the elements' crystals and molecules, whose runs had their own cutoff and k-meshes, with no correction.", "check_against_measurements": {"summary": "Against measurements on amorphous metals, this method's mean error, and its root-mean-square error in a change, were: density 3% high and 9% (31 cases); Young's modulus 9% low and 17% (58 cases, and 2 with no value). Over amorphous materials of all sorts, they were 1% high and 2% for 50 bond lengths, and 1% high and 13% for 53 coordination numbers. No formation energy or thermal conductivity was compared. Magnetisations were compared almost only for alloys rich in Fe, Co and Ni. The spins start parallel, so a dilute alloy can keep a moment here and really be no ferromagnet, as Co₄₅Y₅₅ did, with 0.12 T. Moduli for which DFT relaxed the atoms under strain, as here, weren't compared with measurements. In those that were, a learned potential proposed how the atoms shift, which relaxes them less fully, and so gives stiffer values. So this record's method is probably further below measured moduli, on average, than that comparison shows.", "properties": {"density": {"bar": "missed, with an error in a change of 9%, against a bar of 5.5% and 80% for predicting no change", "least_change_taken_as_resolved": "10%"}, "Young's modulus": {"bar": "unchecked", "least_change_taken_as_resolved": "22%"}}}, "atoms_in_the_cell": {"Al": 18, "Ti": 19, "W": 63}, "density_g_per_cm3": 13.221, "youngs_modulus_gpa": 141.33, "mean_coordination": 12.58, "mean_bond_length_angstrom": 2.891, "formation_energy_ev_per_atom": 0.19, "bulk_modulus_gpa": 198.877, "shear_modulus_gpa": 51.149, "failures": [], "structure_from_the_learned_potential": {"cubic_cell_side_angstrom": 11.79, "positions_angstrom": {"Al": [[8.797, 9.393, 2.19], [10.724, 11.701, 6.056], [0.111, 6.957, 6.483], [10.117, 9.152, 6.339], [4.596, 5.006, 3.766], [4.782, 10.459, 10.49], [0.706, 1.133, 4.269], [2.116, 2.03, 2.175], [5.902, 3.294, 11.771], [6.58, 6.401, 8.018], [1.915, 5.226, 7.548], [3.024, 9.588, 8.948], [5.09, 7.431, 5.384], [7.205, 7.463, 2.971], [10.782, 7.903, 2.096], [8.013, 1.322, 5.776], [7.285, 11.003, 7.228], [0.313, 5.493, 10.09]], "Ti": [[4.473, 7.133, 2.164], [0.812, 10.041, 7.328], [8.465, 4.462, 0.039], [1.138, 3.681, 0.238], [4.714, 2.646, 2.319], [9.369, 9.438, 11.051], [4.785, 4.583, 6.484], [10.942, 10.403, 3.58], [8.96, 1.723, 8.326], [4.36, 7.614, 10.645], [6.714, 9.119, 0.334], [4.06, 9.652, 1.256], [7.386, 11.264, 9.943], [8.538, 0.005, 1.188], [2.493, 0.429, 9.394], [3.38, 0.377, 0.415], [10.677, 2.526, 6.055], [4.007, 0.092, 3.187], [7.274, 5.718, 4.909]], "W": [[11.62, 7.836, 11.383], [8.721, 3.302, 3.957], [5.925, 0.19, 0.773], [1.721, 1.377, 6.724], [0.883, 0.89, 11.308], [5.538, 8.99, 7.969], [10.145, 5.051, 5.358], [3.913, 6.871, 7.961], [8.606, 7.1, 0.625], [1.672, 10.872, 2.337], [3.031, 2.94, 4.636], [1.593, 8.021, 2.175], [6.296, 2.138, 7.846], [9.237, 5.503, 2.694], [2.429, 11.112, 5.262], [0.851, 8.768, 4.625], [7.44, 8.424, 5.99], [3.061, 8.803, 6.47], [6.654, 0.672, 3.573], [9.813, 10.71, 8.467], [2.154, 9.628, 11.46], [8.047, 4.309, 9.178], [3.539, 9.127, 3.826], [11.492, 0.888, 1.779], [6.198, 9.923, 2.909], [2.944, 5.028, 9.898], [9.554, 6.273, 10.175], [8.042, 3.863, 6.669], [5.389, 4.354, 9.42], [10.822, 8.071, 8.736], [9.727, 0.971, 3.703], [5.385, 10.347, 5.349], [11.568, 3.494, 3.193], [3.609, 2.697, 8.031], [6.543, 6.11, 11.193], [9.603, 7.572, 4.443], [0.228, 10.281, 9.993], [4.356, 11.438, 7.68], [0.926, 4.165, 5.48], [7.88, 1.953, 10.828], [1.62, 7.57, 9.149], [6.201, 3.115, 4.654], [1.179, 3.07, 9.087], [7.508, 2.478, 1.822], [4.75, 1.303, 5.724], [8.348, 10.565, 4.611], [11.564, 0.957, 8.52], [2.098, 6.567, 0.107], [10.013, 2.756, 1.089], [10.567, 3.308, 10.352], [9.098, 6.633, 7.164], [4.161, 5.049, 0.677], [8.111, 8.663, 8.727], [11.254, 5.504, 0.917], [3.341, 2.731, 11.104], [2.617, 6.449, 4.857], [0.106, 6.271, 3.747], [5.194, 1.291, 10.081], [2.157, 4.967, 2.55], [11.346, 10.227, 0.823], [10.655, 4.479, 7.995], [6.618, 4.99, 2.053], [10.058, 0.47, 10.77]]}}, "structure_relaxed_by_dft": {"cubic_cell_side_angstrom": 11.768, "positions_angstrom": {"Al": [[8.799, 9.375, 2.165], [10.49, 11.677, 6.073], [0.135, 6.886, 6.495], [10.217, 9.133, 6.343], [4.596, 5.107, 3.706], [4.761, 10.48, 10.453], [0.677, 1.128, 4.342], [2.116, 2.093, 2.257], [5.885, 3.322, 11.666], [6.587, 6.361, 7.904], [1.98, 5.17, 7.502], [2.984, 9.568, 8.956], [5.113, 7.359, 5.407], [7.239, 7.471, 3.072], [10.733, 7.835, 2.055], [7.972, 1.287, 5.745], [7.27, 10.98, 7.253], [0.201, 5.495, 10.012]], "Ti": [[4.741, 7.229, 1.899], [0.899, 10.24, 7.307], [8.389, 4.406, 0.073], [1.101, 3.676, 0.22], [4.697, 2.724, 2.242], [9.342, 9.397, 11.053], [4.767, 4.592, 6.398], [10.979, 10.256, 3.586], [8.906, 1.645, 8.282], [4.303, 7.614, 10.615], [6.696, 9.095, 0.253], [4.092, 9.711, 1.255], [7.421, 11.189, 9.978], [8.607, 11.755, 1.179], [2.461, 0.41, 9.411], [3.341, 0.41, 0.452], [10.635, 2.478, 5.998], [4.11, 0.146, 3.152], [7.303, 5.669, 4.903]], "W": [[11.543, 7.807, 11.355], [8.713, 3.274, 3.932], [5.941, 0.241, 0.726], [1.757, 1.37, 6.771], [0.838, 0.979, 11.274], [5.51, 8.983, 7.999], [10.166, 5.03, 5.267], [3.995, 6.802, 8.003], [8.507, 7.071, 0.639], [1.73, 10.862, 2.46], [3.099, 2.986, 4.693], [1.579, 8.095, 2.298], [6.295, 2.165, 7.816], [9.24, 5.476, 2.704], [2.578, 11.19, 5.235], [1.008, 8.869, 4.821], [7.454, 8.399, 6.012], [3.151, 8.818, 6.487], [6.709, 0.656, 3.516], [9.783, 10.64, 8.487], [2.112, 9.572, 11.477], [7.9, 4.223, 9.188], [3.598, 9.095, 3.8], [11.529, 0.863, 1.835], [6.214, 9.896, 2.857], [2.759, 5.044, 9.938], [9.434, 6.236, 10.147], [8.098, 3.826, 6.647], [5.19, 4.498, 9.389], [10.807, 8.012, 8.735], [9.702, 0.934, 3.687], [5.404, 10.312, 5.321], [11.55, 3.481, 3.171], [3.58, 2.753, 8.037], [6.496, 6.111, 11.084], [9.592, 7.549, 4.5], [0.226, 10.241, 9.963], [4.278, 11.465, 7.658], [0.932, 4.141, 5.464], [7.884, 1.911, 10.844], [1.646, 7.505, 9.184], [6.153, 3.134, 4.601], [1.105, 3.03, 9.075], [7.462, 2.475, 1.801], [4.82, 1.287, 5.714], [8.346, 10.442, 4.593], [11.519, 0.935, 8.528], [2.009, 6.572, 0.18], [10.011, 2.692, 1.083], [10.448, 3.332, 10.314], [9.092, 6.574, 7.13], [4.069, 5.034, 0.635], [8.095, 8.602, 8.711], [11.082, 5.409, 0.821], [3.29, 2.703, 11.057], [2.614, 6.363, 4.946], [0.163, 6.281, 3.723], [5.142, 1.321, 9.988], [2.148, 4.999, 2.559], [11.375, 10.218, 0.832], [10.566, 4.432, 7.917], [6.579, 5.014, 2.001], [10.045, 0.439, 10.747]]}}, "run_times": ["melt and quench on the learned potential PET-MAD-S 1.6, 6 runs (100 atoms): 4,669 to 12,686 s each on 4 vCPUs (AMD EPYC, Intel Xeon).", "tight r²SCAN relaxation in our DFT code, 6 runs (100 atoms): 25 to 75 s each on 16 vCPUs (AMD EPYC, Intel Xeon).", "r²SCAN relaxations in our DFT code at a strain of each sign, 23 runs (100 atoms): 48 to 174 s each on 16 vCPUs (AMD EPYC, Intel Xeon)."]}